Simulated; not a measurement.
{"formula": "TaNb4C5", "space_group": "Immm", "property": "surface energy and work function", "of": {"face": "(0 1 1)", "termination": "half a plane of C, with Nb at 0.43 Å, C at 0.86 Å, Nb at 1.29 Å, C at 1.73 Å and Ta at 2.15 Å beneath it as cut"}, "method": {"name": "r²SCAN on a slab", "program": "dft", "known_error": "In our r²SCAN tests, work functions were 0.2 eV too low on average and up to 0.7 (37 faces of 16 crystals), and five elements' mean surface energies within 21% of measurement; compounds' are untested."}, "notes": ["The surface stress is rough: in our test on one face of a metal, it went from 0.8 to 1.9 N/m with the mesh and the thickness.", "The cut leaves half of one plane on each side, and a face that ends in a whole plane can have very different values.", "The cut breaks 26.9 Nb–Nb (3.16 to 3.19 Å), 23.0 Nb–C (2.24 Å), 15.4 Ta–Nb (3.17 Å) and 3.8 Ta–C (2.24 Å) bonds per nm², for the two new faces together.", "The slab is bare and stoichiometric. A learned potential (PET-OMat) chose its cut and starting positions, from which r²SCAN relaxed it. A reconstruction may have been missed, and no other thickness was tried.", "The values leave out spin–orbit coupling."], "structure": {"cell": {"a": 3.164, "b": 4.479, "c": 15.839}, "sites": [["Ta", "2a", 0, 0, 0], ["Nb", "4i", 0, 0, 0.1999], ["Nb", "4i", 0, 0, 0.3994], ["C", "2d", 0.5, 0, 0.5], ["C", "4j", 0.5, 0, 0.0987], ["C", "4j", 0.5, 0, 0.2998]], "relaxed_in": "r²SCAN", "starting_structure": "a calculated one from the Alexandria database", "slab": {"atoms": 60, "thickness_A": 12.9, "surface_cell": {"a": 6.33, "b": 8.38, "gamma": 79.1}}}, "values": {"surface_energy_J_per_m2": 2.15, "work_function_eV": 4.12, "tensile_surface_stress_averaged_over_directions_N_per_m": 1.6, "outer_atoms_move_out_from_slab_middle_A": {"C": -0.08}}, "ground_state": {"method": "r²SCAN", "program": "dft", "energy_above_hull_meV_per_atom": 12, "magnetic_order": "none"}, "notes_on_the_results": {"notes": ["Another cut of this face gives 2.4 J/m², as the mean of its two sides.", "Another cut of this face gives 2.29 J/m², as the mean of its two sides."]}, "run_times": {"this_property": ["The learned potential PET-OMat, first guess at the structure, which DFT may not use (10 atoms): 8 s on 4 vCPUs (Intel Xeon).", "The learned potential PET-OMat, screening and relaxations of candidate slabs, 3 runs (at most 112 atoms): from 50 s (1 face) to 2.2 min (14 faces) on 16 vCPUs (AMD EPYC), summing to 4.1 min.", "r²SCAN relaxation in a fixed cell, 5 runs (cell with vacuum): from 41 s (40 atoms, 54 k-points, 6 steps) to 2.0 min (60 atoms, 30 k-points, 7 steps) on 16 vCPUs (AMD EPYC), summing to 6.0 min.", "r²SCAN single point, 8 runs: from 30 s (10 atoms, 2,016 k-points) to 1.9 min (60 atoms, 63 k-points, cell with vacuum) on 16 vCPUs (AMD EPYC), summing to 7.9 min.", "r²SCAN single point (10 atoms, 1,885 k-points): 3.1 min on 4 vCPUs (AMD EPYC 7R13).", "Together these used 5.0 vCPU-hours.", "These runs were for 5 cuts of its faces together."]}}